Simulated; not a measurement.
{"step": "H in a bond of the channel → H on the interface's O, in a cell of charge +1", "site": "one of the stack's own O atoms", "place": "1.5 Å into the amorphous Al₂O₃ from interface 1, the upper As-terminated (001) face of In₀.₅Ga₀.₅As under Al₂O₃", "stack": "Al₂O₃ on As-terminated In₀.₅Ga₀.₅As(001)", "series": ["a proton that crosses the interface in a stack of Al₂O₃ on As-terminated In₀.₅Ga₀.₅As(001)"], "model": "The clean cell has 247 atoms and is 11.8 × 11.7 Å in the plane. It repeats 20 Å of In₀.₅Ga₀.₅As and 12 Å of amorphous Al₂O₃, with no vacuum. The cell is a periodic stack of 20 Å of In₀.₅Ga₀.₅As(001), at its own r²SCAN lattice in the plane, and 12 Å of amorphous Al₂O₃, of about 3.2 g/cm³. The alloy is ordered, with In and Ga in alternate planes that are normal to the interface. The channel's two faces have 13 As–Al and 4 As–H bonds, and 4 As–As between their own atoms. The film has just enough oxygen to close every shell. The learned potentials NEP89 and PET-MAD melted the film and cooled it over about 110 ps, with restraints that kept the faces' chosen bonds, the layers and a small dipole, and kept it from crystallising. It was chosen from several such quenches for a clean gap and a weak field in the channel, in r²SCAN. r²SCAN made and undid 12 defects in it, to let it settle, and relaxed its atoms and its period. A real interface has many local structures, and this is only one model. Its faces' As was allowed to bond to the film's metal but not to O, which sets a large dipole. Seven As atoms there are threefold. In HSE06 the film's bands, and probably its defects' levels with them, lie 1.7 eV lower against the channel than on a cation-terminated (001) face, and the barrier for electrons is 1.1 eV in place of 2.8. Measured barriers are nearer the latter.", "method": "Plane-wave PAW DFT in our DFT code, with waves that fade out about a cutoff of 510 eV and end at 561, the one k-point (¼, ¼, ¼) and 0.01 eV of Gaussian smearing. A model of springs sketched routes for this step, with its possible partners and the sides from which they meet. A learned potential followed those, and proposed 2 routes. The meta-GGA r²SCAN took a single point at each one's top, and relaxed the ends of each, with all atoms free in a fixed lattice. It ran a climbing-image nudged elastic band of five inner images on 1 of them. The screened hybrid HSE06 then relaxed that route's ends and band again. The values in the double range-separated hybrid HISS are single points on HSE06's structures. A charge's periodic images are removed by this study's own solution of Komsa and Pasquarello's model for layered dielectrics. A band edge is the bulk's in the same functional, lined up by the potential in its layer. Every functional's start, top and end were solved with a search for lower electronic states. This is one step at one site of one model, and another mechanism can be lower. The energies have no vibrations, tunnelling or temperature.", "known_errors": "Against 10 measured activation energies of H₂'s reaction with dangling bonds and of the H's loss, with zero-point terms, HSE06 was 0.35 eV off on average (16% of their size). That missed our marks, but beat predicting no change between like cases. The others' mean misses were: HISS 0.36 eV (17%), r²SCAN 0.39 eV (18%). At the Si and Ge of a channel, its barriers counted from H₂ in the gas were on average 0.33 eV too low (21%), and its energies to free an H atom 0.48 eV too high (18%). Some of the measured barriers count from H₂ dissolved in the oxide, which could move that first error by 0.1 eV (6%) either way. Those are all in Si, SiGe, SiC or SiO₂, and no other material's, passivant's or step's energy was checked. In 162 cases drawn at random, a wider search from another seed found a top over 0.1 eV lower in r²SCAN for 11, by up to 1.05 eV (65% of its barrier). In 124 cases, VASP's r²SCAN barrier on the same structures differed by 0.01 eV on average (0.9%).", "notes": ["In HSE06 and r²SCAN the program warned that an end may lie above its minimum, which would make the barrier from it too low.", "In HSE06 the path passes a well of at least 0.64 eV, so it is more than one step, and only one of its tops was climbed.", "In HSE06 the path dips at least 0.64 eV under its start on that side of the top, so the barrier from that dip is higher.", "In r²SCAN the path passes a well of at least 0.63 eV, so it is more than one step, and only one of its tops was climbed.", "In r²SCAN the path dips at least 0.61 eV under its start on that side of the top, so the barrier from that dip is higher.", "In r²SCAN another route's start, with the reactants placed otherwise, lies 0.07 eV under this one's, so the barrier from there is that much higher."], "conventions": "The reaction energy is the end's less the start's. Each is this route's own local minimum, with the reactants or the products side by side, and their lowest form can lie well under it. Atoms keep their numbers in the clean stack, but for added ones and the site's own H, which follow those, and z runs across the layers. Each near atom is given in one periodic image, so a bond may cross the cell's edge. An IAO charge is an atom's charge in our DFT code's intrinsic atomic orbitals. This thin cell's gap is wider than the bulk's, so it can hold a carrier on atoms that it would leave in a thick layer.", "bonds_in_HSE06": {"broken": ["In93–H248", "As100–H248"], "formed": ["In93–As100", "O201–H248"]}, "barrier_eV": {"HSE06": 0.41, "HISS": 0.51, "r²SCAN": 0.44}, "reverse_barrier_eV": {"HSE06": 0.97, "HISS": 0.99, "r²SCAN": 0.88}, "reaction_energy_eV": {"HSE06": -0.57, "HISS": -0.47, "r²SCAN": -0.44}, "agreement_of_the_functionals": {"spread_of_the_barrier": "0.10 eV, or 24% of HSE06's barrier", "all_give_the_reaction_energy_one_sign": true}, "paths": {"HSE06": {"distance_along_it_angstrom": [0.0, 1.03, 2.06, 2.7, 3.76, 4.78, 5.68], "uncorrected_energy_eV": [0.0, -0.07, -0.64, -0.53, 0.4, -0.47, -0.59], "lengths_angstrom": {"In93–As100": [3.43, 2.75, 2.64, 2.63, 2.62, 2.64, 2.64], "In93–H248": [2.07, 2.51, 3.41, 3.31, 3.19, 3.43, 3.53], "As100–H248": [1.55, 1.52, 1.51, 1.52, 1.85, 2.71, 2.91], "O201–H248": [3.02, 2.46, 2.64, 2.36, 1.34, 0.99, 0.99]}}, "r²SCAN": {"distance_along_it_angstrom": [0.0, 0.97, 2.28, 3.03, 4.02, 5.0, 5.9], "uncorrected_energy_eV": [0.0, 0.02, -0.61, -0.44, 0.43, -0.33, -0.46], "lengths_angstrom": {"In93–As100": [3.43, 2.82, 2.67, 2.63, 2.62, 2.65, 2.65], "In93–H248": [2.06, 2.42, 3.56, 3.29, 3.19, 3.44, 3.54], "As100–H248": [1.55, 1.53, 1.52, 1.52, 1.86, 2.71, 2.92], "O201–H248": [3.05, 2.45, 2.76, 2.3, 1.34, 0.99, 1.0]}}}, "hydrogen's_vibrations_in_r²SCAN": {"moving_atoms_with_all_others_held": ["H248"], "harmonic_modes_per_cm": {"start": [424, 583, 1923], "top": ["1234i", 792, 1036], "end": [620, 1080, 2934]}, "zero_point_energy_to_add_eV": {"barrier": {"H": -0.068, "D": -0.048}, "reverse_barrier": {"H": -0.174, "D": -0.123}, "reaction_energy": {"H": 0.106, "D": 0.075}}}, "rates": {"about": "Estimates as (kT/h) exp(−barrier/kT), with any zero-point term above, and with no entropy or tunnelling. They are for atoms that already lie as at that end, so the supply of a reactant isn't in them. A barrier under 0.15 eV has none, nor has a path with no top between its ends, or an end that is held or that lies over a dip. The isotope ratio is from the harmonic partition functions of the modes above. An error of 0.1 eV is a factor of 18 at 125 °C, and of 6 at 400 °C.", "reverse at 125 °C": {"log10_per_second": {"HSE06": 2.8, "HISS": 2.6, "r²SCAN": 4.0}, "spread_in_decades": 1.4, "rate_over_that_with_D_for_every_moving_H": 4.5}, "reverse at 400 °C": {"log10_per_second": {"HSE06": 7.2, "HISS": 7.0, "r²SCAN": 7.9}, "spread_in_decades": 0.9, "rate_over_that_with_D_for_every_moving_H": 2.5}}, "electrons_in_HSE06": {"gap of In₀.₅Ga₀.₅As, eV": 0.52, "start": {"iao_charges": {"H248": -0.03, "In93": 0.38, "As100": 0.05, "O201": -0.93}}, "top": {"iao_charges": {"H248": 0.23, "In93": 0.26, "As100": -0.12, "O201": -0.86}}, "end": {"iao_charges": {"H248": 0.38, "In93": 0.24, "As100": -0.16, "O201": -0.78}}}, "ends_in_HSE06": {"start": [{"atom": "H248", "bonds_angstrom": {"As100": 1.55, "In93": 2.075}, "bond_angles_degrees": [141.5]}, {"atom": "In93", "bonds_angstrom": {"H248": 2.075, "As82": 2.555, "As87": 2.582, "As101": 2.638}, "bond_angles_degrees": [90.7, 104.9, 106.7, 110.8, 117.3, 122.1]}, {"atom": "As100", "bonds_angstrom": {"H248": 1.55, "As103": 2.496, "Ga92": 2.547}, "bond_angles_degrees": [102.0, 104.4, 109.9]}, {"atom": "O201", "bonds_angstrom": {"Al179": 1.677, "Al117": 1.705}, "bond_angles_degrees": [131.0]}], "end": [{"atom": "H248", "bonds_angstrom": {"O201": 0.991}}, {"atom": "In93", "bonds_angstrom": {"As82": 2.597, "As87": 2.616, "As100": 2.644, "As101": 2.684}, "bond_angles_degrees": [99.2, 101.9, 109.4, 110.3, 110.4, 122.8]}, {"atom": "As100", "bonds_angstrom": {"As103": 2.515, "Ga92": 2.58, "In93": 2.644}, "bond_angles_degrees": [97.2, 97.4, 105.2]}, {"atom": "O201", "bonds_angstrom": {"H248": 0.991, "Al179": 1.79, "Al117": 1.844}, "bond_angles_degrees": [111.7, 113.6, 134.1]}]}, "near_atoms_in_HSE06_angstrom": {"start": {"H248": [0.59, -0.35, -1.47], "O201": [0.18, 0.97, 1.22], "As100": [0.09, -1.79, -1.15], "Al117": [1.28, -0.25, 1.67], "Al179": [0.06, 2.57, 1.7], "As97": [-2.31, 1.19, -1.34], "O145": [2.52, -1.45, 1.09], "O232": [0.34, -1.06, 2.99], "In93": [1.44, 0.77, -3.0], "Al113": [-2.86, 1.69, 0.96], "O220": [2.77, 0.81, 1.95], "O214": [-1.65, 3.09, 1.45], "As101": [2.95, 2.04, -1.25], "As103": [2.14, -3.15, -1.58], "O222": [-3.3, 0.52, 2.17], "Ga92": [-1.66, -2.27, -2.93], "Al236": [3.06, 2.4, 1.23], "O148": [1.65, 3.42, 1.64], "Al171": [2.5, -3.24, 0.83], "H106": [4.05, 1.0, -1.33], "Al199": [0.37, -0.12, 4.55], "O172": [-0.05, 3.3, 3.42], "As82": [-0.36, 1.96, -4.36], "As87": [2.98, -0.88, -4.25]}, "top, those over 0.1 Å from the start": {"H248": [0.0, 0.0, 0.0], "O201": [0.24, 0.84, 1.02], "As100": [0.12, -1.24, -1.37], "Al117": [1.37, -0.3, 1.75], "Al179": [0.07, 2.5, 1.57], "In93": [1.25, 0.58, -2.87], "O214": [-1.63, 3.0, 1.34], "As103": [2.04, -2.98, -1.52], "Ga92": [-1.74, -2.18, -2.86], "Al236": [3.09, 2.35, 1.12], "O148": [1.66, 3.31, 1.61], "O172": [-0.07, 3.22, 3.34]}, "end, those over 0.1 Å from the start": {"H248": [-0.52, 0.89, 0.25], "O201": [0.1, 1.07, 1.01], "As100": [0.32, -1.48, -1.19], "Al117": [1.19, -0.37, 1.41], "Al179": [0.06, 2.78, 1.52], "O232": [0.26, -1.0, 2.85], "In93": [1.26, 0.43, -2.76], "Al113": [-2.96, 1.74, 0.98], "O220": [2.59, 0.79, 1.79], "O214": [-1.73, 3.13, 1.48], "As101": [2.92, 2.0, -1.35], "Ga92": [-1.59, -2.27, -2.75], "Al236": [3.05, 2.37, 1.07], "O172": [-0.04, 3.33, 3.3], "As82": [-0.27, 1.88, -4.28]}}, "run_times": ["r²SCAN relaxation in our DFT code (247 atoms): 162 s on 16 vCPUs (AMD EPYC).", "r²SCAN single point with a search for lower states in our DFT code, 4 runs (247 to 248 atoms): 108 to 270 s each on 32 vCPUs (AMD EPYC, AMD EPYC 9755).", "sketches of the reaction's routes from a model of springs: 3 s on 2 vCPUs (Intel Xeon).", "searches for saddles and their ends with a learned potential, and not DFT (248 atoms): 18 s on one shared H100.", "r²SCAN single point in our DFT code, 2 runs (248 atoms): 81 to 93 s each on 16 vCPUs (Intel Xeon).", "r²SCAN relaxation of a reaction's end in our DFT code, 6 runs (248 atoms): 111 to 255 s each on 16 vCPUs (AMD EPYC, Intel Xeon, Intel Xeon 6975P-C).", "r²SCAN elastic band in our DFT code (248 atoms): 766 s on 32 vCPUs (AMD EPYC).", "HSE06 relaxation in our DFT code (247 atoms): 280 s on 32 vCPUs (AMD EPYC).", "HSE06 single point with a search for lower states in our DFT code (247 atoms): 54 s on one H200.", "HSE06 relaxation of a reaction's end in our DFT code (248 atoms): 333 s on 32 vCPUs (AMD EPYC 9755).", "HSE06 relaxation of a reaction's end in our DFT code (248 atoms): 18 s on one H100.", "HSE06 elastic band in our DFT code (248 atoms): 133 s on one H100.", "HSE06 single point with a search for lower states in our DFT code, 3 runs (248 atoms): 56 to 66 s each on one H100.", "HISS single point with a search for lower states in our DFT code, 3 runs (248 atoms): 67 to 76 s each on one H100.", "HISS single point with a search for lower states in our DFT code (247 atoms): 81 s on one H200.", "r²SCAN displacements of hydrogen in our DFT code, 3 runs (248 atoms): 259 to 559 s each on 16 vCPUs (AMD EPYC, Intel Xeon)."]}